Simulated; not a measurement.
{"formula": "SnSeS", "space_group": "Pmn2_1", "property": "orbital make-up of the electronic states", "method": {"name": "r²SCAN+rVV10, with Löwdin's projections of the states", "program": "our DFT code", "known_error": "In our tests on 61 crystals, our DFT code and VASP agreed within 0.05 eV on a centre and 1 point on a share nine times in ten, but another choice of orbitals often changes a share by 10 to 60% of itself, and typically moves a centre by 0.1 eV, or by 0.3 for an early metal's d and 0.7 for a metal's p."}, "notes": ["Our DFT code projects the states on free atoms' orbitals, made orthogonal by Löwdin's method, and our own script averages over energy, so counts and shares are approximate.", "A shell's centre is the mean energy of the middle 80% of its filled states, over all its element's atoms, and its marks are the means around their 10% and 90% points. Its count includes its share of the bonds, so a formally empty shell has one too.", "Energies are from the valence-band top, and states are counted down to −17 eV. A shell may have gaps between its marks, so its centre is a mean and needn't be a level. Weight in a distant band can pull a mark far out, and the centre too.", "The shares of the highest filled and the lowest empty state are means over any states that are degenerate with them. Those within 0.3 eV can differ, since a flatter band nearby can outweigh that state.", "The rest of the states lies in shells that aren't named, such as most elements' outer s, or in no orbital, as between the atoms.", "These states are calculated without spin–orbit coupling, which would split Se 4p and Sn 5p."], "caution": "The crystal's structure or ground state is in some doubt; see the notes after the results.", "values": {"filled_shells": {"Sn 5s": {"electrons_per_atom": 1.2, "centre_eV": -7.62, "lower_mark_eV": -13.5, "upper_mark_eV": -5.4}, "Sn 5p": {"electrons_per_atom": 2.0, "centre_eV": null, "lower_mark_eV": null, "upper_mark_eV": -1.9}, "Se 4p": {"electrons_per_atom": 4.4, "centre_eV": -2.03, "lower_mark_eV": -5.4, "upper_mark_eV": -0.4}, "S 3p": {"electrons_per_atom": 4.6, "centre_eV": -2.22, "lower_mark_eV": -5.5, "upper_mark_eV": -0.6}}, "shares_within_0.3_eV_of_the_valence_band_top_percent": {"Se 4p": 72, "S 3p": 25, "Sn 5p": 1, "the rest": 2}, "shares_within_0.3_eV_of_the_conduction_band_bottom_percent": {"Sn 5s": 37, "Se 4p": 29, "S 3p": 26, "Sn 5p": 2, "the rest": 8}, "shares_of_the_highest_filled_state_percent": {"Se 4p": 90, "S 3p": 8, "the rest": 2}, "shares_of_the_lowest_empty_state_percent": {"Sn 5s": 38, "Se 4p": 29, "S 3p": 24, "Sn 5p": 2, "the rest": 8}}, "structure": {"cell": {"a": 3.745, "b": 6.474, "c": 12.302}, "sites": [["Sn", "2a", 0, 0.0895, 0], ["Sn", "2a", 0, 0.4105, 0.4983], ["Se", "2a", 0, 0.0753, 0.3692], ["Se", "2a", 0, 0.7428, 0.6299], ["S", "2a", 0, 0.4205, 0.8821], ["S", "2a", 0, 0.7558, 0.1158]], "relaxed_in": "r²SCAN+rVV10", "starting_structure": "a calculated one from the Open Quantum Materials Database"}, "ground_state": {"method": "r²SCAN+rVV10", "program": "our DFT code", "energy_above_hull_meV_per_atom": 8, "magnetic_order": "none"}, "notes_on_the_results": {"notes": ["Part of Sn 5p lies far down, among the s bands, which pull its lower mark down to −12.9 eV, and can pull its centre too, which comes out at −5.49 eV, so neither is given as a value.", "The remaining notes are on the crystal's structure and ground state.", "The crystal's relaxation moved far from the starting structure.", "At its size, the gap in r²SCAN+rVV10 is typically 20 to 40% too narrow, by our tests, and can be under half the real one."]}, "run_times": {"this_property": ["Our DFT code, r²SCAN+rVV10 single point with density of states (12 atoms, 120 k-points, 675-point k-mesh for the density of states): 54 s on 16 vCPUs (Intel Xeon)."]}}